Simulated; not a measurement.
{"material": "amorphous SiO₂/largely crystalline HfO₂ with an oxide layer of 75% Tl and 25% Sc", "family": "dipole layers between amorphous silica and largely crystalline hafnia", "design": {"dopant": "Sc", "codopant": "Tl", "share": 75}, "added_cations_1e14_per_cm2": {"Sc": 1.81, "Tl": 5.44}, "method": "Learned potentials made this structure. NEP89 quenched the two films, and PET-MAD relaxed them, and then, with every mass set to 25 u, melted the middle of the stack at 5000 K, held it at 3200 K for 4.5 ps, cooled it to 1400 K in 9 ps and then to 100 K, and relaxed it. r²SCAN at 500 eV (PAW, Γ point, dipole correction) then relaxed it for up to 12 steps, towards 0.12 eV/Å. Atoms tagged 0 stayed where the potentials put them, and those tagged 2 moved as one body. The undoped stacks' and crystalline oxides' values were calculated beforehand in the DFT code, with the same PAW files. A threshold shift is the vacuum step of a blank, which is the same stack with a layer of HfO₂, less this stack's.", "check_against_measurements": "This method missed its check: for six elements, differences between mean shifts were 0.32 V off, where 0.25 was allowed and predicting no change gives 0.44. That supports a large change's direction, and not its size. The other quantities are unchecked. Measured with Sc alone, in other stacks: −0.05 V for a whole film of its oxide, with fixed charge taken out (Adachi et al., ECS Transactions 11(4), 157, 2007). No measured shift was compared for Tl.", "limits": "There is no silicon channel, gate metal or fixed charge, and the layer was put at the interface by hand. The potentials have no explicit long-range electrostatics. PET-MAD's energies favour large dipoles more than r²SCAN's do, so it probably exaggerates differences between layers. The slab's free faces can set its gap. The melt's height is fixed by an assumed volume for each oxide, which the added thickness mostly repeats.", "note": "This is one small glass. Its step scatters from glass to glass by 0.6 to 1.2 V, depending on the layer, so only the mean of many is a prediction. A state's shares are as the DFT code divides it among the atoms, and another division would give other shares.", "zero_of_the_shifts": "The blank only adds HfO₂ to HfO₂, which should shift nothing, yet its vacuum step lies 0.26 ± 0.05 V from that of the stack with no layer, for an unknown cause. So the zero of these shifts is unsure by about that much, and those from the blank were mostly more negative than the measured ones.", "threshold_shift_of_all_cells_V": {"mean": -1.043, "standard_error": 0.072, "cells": 125, "mean_from_the_stack_with_no_layer": -0.776}, "r2SCAN": {"vacuum_step_hafnia_less_silica_eV": -0.555, "slab_gap_eV": 3.69, "highest_filled_state_shares": {"O": 0.56, "Si": 0.03, "Hf": 0.0, "Tl": 0.4, "Sc": 0.0}, "lowest_empty_state_shares": {"O": 0.4, "Si": 0.1, "Hf": 0.07, "Tl": 0.37, "Sc": 0.06}, "threshold_shift_V": -1.267, "largest_force_left_eV_per_angstrom": 0.118, "dopants": {"Sc": {"effective_coordination_number": 4.81, "oxygen_bond_angstrom": 2.047, "share_of_its_oxygens_on_Si": 0.38, "share_of_its_oxygens_on_Hf": 0.75}, "Tl": {"effective_coordination_number": 2.81, "oxygen_bond_angstrom": 2.528, "share_of_its_oxygens_on_Si": 0.62, "share_of_its_oxygens_on_Hf": 0.5}}, "Si_O_Si_bridges": 43, "oxygens_on_one_Si": 10, "O_O_bonds": 0}, "structure_from_the_learned_potentials": {"cell_angstrom": [10.5, 10.5, 29.0], "elements": "O O Si O O O O O O Si Si Si Si O O Si O Si O O O Si Si O O Si O O Si O O O O Si O Si Si O O Si O O O O O O O O Si O O O Si O O O O Si Si Si Si O Si Si O O O O O Si O O Hf O O Hf O Hf Hf O O O Hf Hf O O Hf O Hf O Hf O O O Hf O Hf O O O O O Hf O O O O O O O O O O O O O O O O Hf O O Hf Hf O O O Hf O O Hf Hf O O O Hf O O Hf Hf O Hf Hf Hf Tl Sc O O Tl Tl Tl O Sc O O O Tl Tl", "tags": "11001001010010001110111011101010100111100110100101100101011000010011101021212121212121112222221211111221222211121111211111121122221122221221212211111111111111", "positions_angstrom": [[0.651, 2.822, 12.421], [4.53, 8.426, 10.039], [0.344, 5.976, 6.344], [9.718, 9.804, 5.533], [2.513, 5.402, 10.674], [4.152, 6.838, 8.031], [7.251, 0.693, 5.417], [9.012, 7.67, 18.764], [0.529, 8.757, 7.651], [6.273, 1.028, 10.925], [0.458, 9.596, 9.023], [3.5, 6.407, 6.604], [4.063, 5.948, 14.601], [6.832, 5.11, 6.894], [0.654, 3.058, 8.076], [5.507, 4.121, 6.762], [7.02, 0.018, 9.871], [9.667, 9.534, 11.729], [7.367, 4.987, 9.275], [6.113, 8.684, 8.036], [1.972, 2.343, 10.164], [5.997, 4.014, 9.67], [6.948, 5.709, 15.365], [4.323, 5.068, 6.147], [0.652, 9.103, 12.316], [1.976, 9.724, 11.629], [4.77, 3.131, 17.654], [5.189, 3.599, 8.27], [0.632, 2.097, 9.326], [5.562, 2.706, 5.89], [5.685, 6.036, 14.412], [8.28, 10.356, 7.62], [9.628, 0.645, 12.033], [6.818, 10.139, 8.303], [4.544, 0.043, 5.5], [2.094, 2.337, 11.783], [3.625, 4.882, 11.657], [4.845, 0.287, 11.168], [9.736, 9.266, 10.072], [5.759, 1.071, 6.054], [3.595, 9.379, 7.651], [3.635, 5.851, 13.018], [6.326, 2.547, 10.343], [9.48, 6.137, 7.274], [3.274, 3.337, 12.222], [8.721, 3.647, 7.624], [3.735, 7.748, 5.642], [1.782, 9.434, 10.021], [0.486, 8.895, 6.017], [9.827, 2.465, 10.222], [7.127, 7.007, 16.296], [1.92, 6.02, 6.822], [4.563, 8.34, 8.455], [8.482, 3.06, 12.462], [1.916, 9.595, 5.572], [5.921, 2.928, 13.833], [0.292, 7.362, 5.448], [4.704, 9.159, 11.473], [7.322, 2.307, 13.399], [8.717, 0.44, 6.149], [3.476, 9.358, 6.023], [0.119, 4.393, 5.865], [10.071, 3.192, 6.859], [9.732, 2.248, 11.835], [9.642, 1.796, 6.147], [0.574, 0.648, 8.647], [3.259, 8.962, 12.209], [2.195, 0.761, 12.15], [5.087, 4.78, 10.812], [8.234, 5.179, 7.761], [8.614, 8.686, 12.532], [5.866, 0.78, 7.65], [6.901, 5.734, 22.056], [10.478, 5.386, 19.834], [5.152, 6.848, 21.766], [7.15, 6.67, 18.254], [6.899, 4.361, 23.529], [5.189, 4.134, 19.379], [1.653, 3.071, 23.157], [6.645, 8.48, 18.894], [3.403, 4.362, 23.527], [6.938, 0.252, 19.96], [8.652, 8.321, 23.152], [3.403, 1.656, 18.056], [1.654, 9.576, 21.57], [3.536, 6.963, 15.79], [8.62, 3.903, 19.456], [4.816, 0.265, 17.688], [3.4, 5.734, 22.054], [3.401, 9.611, 23.528], [10.402, 0.488, 22.052], [10.402, 4.364, 23.529], [3.402, 1.921, 23.583], [6.902, 7.171, 23.581], [1.881, 9.414, 19.444], [1.653, 4.325, 21.573], [10.414, 6.486, 17.872], [8.708, 5.202, 17.792], [6.852, 3.066, 19.502], [3.392, 2.979, 19.691], [1.669, 0.19, 17.932], [8.65, 4.326, 21.574], [8.652, 3.07, 23.156], [10.372, 7.155, 16.077], [10.402, 1.923, 23.581], [3.401, 7.17, 23.579], [5.152, 1.599, 21.766], [10.402, 7.174, 23.58], [10.376, 2.76, 19.862], [1.751, 5.244, 17.64], [6.669, 4.302, 16.186], [8.65, 9.575, 21.568], [9.072, 10.465, 17.785], [1.408, 7.72, 18.517], [3.202, 2.002, 15.983], [3.398, 0.29, 19.926], [8.651, 6.85, 21.765], [8.325, 5.261, 14.648], [7.017, 5.527, 19.938], [8.716, 3.574, 15.932], [3.737, 8.387, 18.958], [9.025, 2.661, 17.693], [10.443, 1.362, 18.381], [6.901, 0.485, 22.056], [3.229, 5.56, 19.812], [3.605, 4.501, 15.234], [10.401, 9.614, 23.522], [1.653, 8.321, 23.153], [5.151, 9.572, 21.572], [1.653, 1.602, 21.766], [8.478, 9.525, 19.386], [1.63, 4.087, 19.505], [5.153, 4.323, 21.571], [6.902, 1.921, 23.582], [6.902, 9.612, 23.528], [5.152, 8.318, 23.155], [1.501, 2.715, 17.881], [8.651, 1.602, 21.765], [3.401, 0.485, 22.057], [3.311, 6.659, 17.985], [1.651, 6.851, 21.764], [5.21, 9.817, 19.357], [10.401, 5.736, 22.057], [5.153, 3.07, 23.154], [0.006, 6.148, 13.93], [4.987, 3.096, 15.61], [5.183, 5.887, 18.125], [5.823, 8.528, 12.378], [3.661, 9.815, 15.324], [0.399, 5.951, 10.509], [7.014, 9.41, 14.171], [0.118, 3.84, 15.462], [1.92, 3.667, 16.109], [6.978, 1.02, 12.407], [10.445, 10.425, 19.926], [8.14, 2.027, 14.792], [10.105, 9.472, 15.534], [7.301, 6.599, 11.853]]}, "structure_after_r2SCAN": {"cell_angstrom": [10.5, 10.5, 29.0], "elements": "O O Si O O O O O O Si Si Si Si O O Si O Si O O O Si Si O O Si O O Si O O O O Si O Si Si O O Si O O O O O O O O Si O O O Si O O O O Si Si Si Si O Si Si O O O O O Si O O Hf O O Hf O Hf Hf O O O Hf Hf O O Hf O Hf O Hf O O O Hf O Hf O O O O O Hf O O O O O O O O O O O O O O O O Hf O O Hf Hf O O O Hf O O Hf Hf O O O Hf O O Hf Hf O Hf Hf Hf Tl Sc O O Tl Tl Tl O Sc O O O Tl Tl", "tags": "11001001010010001110111011101010100111100110100101100101011000010011101021212121212121112222221211111221222211121111211111121122221122221221212211111111111111", "positions_angstrom": [[0.812, 2.782, 12.367], [4.568, 8.426, 10.038], [0.344, 5.976, 6.344], [9.718, 9.804, 5.533], [2.628, 5.321, 10.723], [4.152, 6.838, 8.031], [7.251, 0.693, 5.417], [9.528, 7.272, 18.513], [0.529, 8.757, 7.651], [6.336, 0.998, 10.907], [0.458, 9.596, 9.023], [3.5, 6.407, 6.604], [4.485, 5.748, 14.528], [6.832, 5.11, 6.894], [0.654, 3.058, 8.076], [5.507, 4.121, 6.762], [7.048, -0.035, 9.863], [9.742, 9.499, 11.733], [7.401, 4.975, 9.261], [6.113, 8.684, 8.036], [2.088, 2.305, 10.097], [6.063, 3.974, 9.642], [7.388, 5.503, 15.116], [4.323, 5.068, 6.147], [0.728, 9.02, 12.274], [2.038, 9.661, 11.582], [5.422, 2.657, 17.465], [5.189, 3.599, 8.27], [0.716, 2.088, 9.304], [5.562, 2.706, 5.89], [6.089, 5.859, 14.21], [8.28, 10.356, 7.62], [9.791, 0.608, 12.019], [6.818, 10.139, 8.303], [4.544, 0.043, 5.5], [2.233, 2.27, 11.717], [3.775, 4.787, 11.651], [4.903, 0.278, 11.187], [9.755, 9.245, 10.074], [5.759, 1.071, 6.054], [3.595, 9.379, 7.651], [3.868, 5.72, 13.018], [6.4, 2.5, 10.286], [9.48, 6.137, 7.274], [3.434, 3.229, 12.175], [8.721, 3.647, 7.624], [3.735, 7.748, 5.642], [1.81, 9.403, 9.978], [0.486, 8.895, 6.017], [9.93, 2.455, 10.204], [7.634, 6.796, 16.046], [1.92, 6.02, 6.822], [4.563, 8.34, 8.455], [8.654, 3.026, 12.387], [1.916, 9.595, 5.572], [6.149, 2.978, 13.596], [0.292, 7.362, 5.448], [4.773, 9.144, 11.479], [7.515, 2.245, 13.277], [8.717, 0.44, 6.149], [3.476, 9.358, 6.023], [0.119, 4.393, 5.865], [10.071, 3.192, 6.859], [9.895, 2.203, 11.8], [9.642, 1.796, 6.147], [0.574, 0.648, 8.647], [3.315, 8.901, 12.177], [2.274, 0.694, 12.08], [5.203, 4.739, 10.797], [8.234, 5.179, 7.761], [8.692, 8.681, 12.561], [5.866, 0.78, 7.65], [7.455, 5.318, 21.802], [10.999, 4.989, 19.577], [5.706, 6.432, 21.511], [7.662, 6.294, 17.982], [7.453, 3.945, 23.274], [5.754, 3.743, 19.147], [2.207, 2.655, 22.902], [7.175, 8.09, 18.644], [3.957, 3.946, 23.273], [7.478, -0.146, 19.704], [9.206, 7.905, 22.898], [3.942, 1.281, 17.799], [2.208, 9.16, 21.315], [4.02, 6.773, 15.715], [9.17, 3.525, 19.215], [5.289, -0.167, 17.42], [3.954, 5.318, 21.799], [3.955, 9.195, 23.274], [10.956, 0.072, 21.798], [10.956, 3.948, 23.275], [3.956, 1.505, 23.329], [7.456, 6.754, 23.327], [2.419, 9.058, 19.199], [2.207, 3.909, 21.318], [10.957, 6.123, 17.635], [9.241, 4.832, 17.504], [7.417, 2.679, 19.307], [3.924, 2.603, 19.415], [2.199, -0.19, 17.658], [9.204, 3.91, 21.319], [9.206, 2.654, 22.902], [10.908, 6.806, 15.842], [10.956, 1.506, 23.326], [3.955, 6.754, 23.324], [5.706, 1.183, 21.511], [10.956, 6.757, 23.326], [10.915, 2.357, 19.62], [2.265, 4.878, 17.429], [7.102, 4.156, 16.02], [9.204, 9.159, 21.314], [9.598, 10.077, 17.543], [1.928, 7.356, 18.304], [3.716, 1.745, 15.749], [3.936, -0.072, 19.672], [9.205, 6.434, 21.51], [8.744, 5.007, 14.401], [7.581, 5.138, 19.671], [9.145, 3.359, 15.779], [4.259, 8.005, 18.809], [9.544, 2.301, 17.445], [10.961, 0.985, 18.121], [7.455, 0.069, 21.801], [3.759, 5.162, 19.598], [4.082, 4.31, 15.206], [10.955, 9.198, 23.268], [2.207, 7.905, 22.898], [5.705, 9.156, 21.317], [2.207, 1.186, 21.511], [9.012, 9.124, 19.138], [2.16, 3.688, 19.26], [5.707, 3.907, 21.316], [7.456, 1.504, 23.327], [7.456, 9.196, 23.273], [5.706, 7.902, 22.9], [2.014, 2.342, 17.628], [9.205, 1.185, 21.51], [3.955, 0.069, 21.802], [3.83, 6.308, 17.831], [2.205, 6.434, 21.509], [5.749, 9.434, 19.096], [10.955, 5.32, 21.802], [5.707, 2.654, 22.9], [0.425, 5.832, 13.664], [5.46, 2.862, 15.461], [5.697, 5.514, 17.926], [5.887, 8.528, 12.394], [3.771, 9.473, 15.134], [0.572, 5.92, 10.291], [7.15, 9.365, 14.282], [0.542, 3.566, 15.267], [2.369, 3.356, 15.891], [7.13, 0.954, 12.326], [10.99, 10.047, 19.667], [8.276, 1.883, 14.676], [10.51, 9.09, 15.287], [7.371, 6.677, 11.726]]}, "run_times": ["melt and quench of 2 cells with the learned potential PET-MAD, 64 runs (158 atoms): 2,250 to 5,019 s each on 4 vCPUs (AMD EPYC, Intel Xeon).", "r²SCAN relaxation, 125 runs (158 atoms): 89 to 966 s each on 16 vCPUs (AMD EPYC, Intel Xeon).", "HSE06 single point, 4 runs (158 atoms): 521 to 695 s each on 16 vCPUs (AMD EPYC, Intel Xeon)."]}